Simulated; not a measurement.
{"formula": "Rb3Tl2I5", "space_group": "C2/m", "property": "point defect", "of": {"defect": "Te on I's site", "site": ["I", "2c", 0, 0, 0.5]}, "method": {"name": "HSE06 supercell at one k-point, with the atoms held where r²SCAN+rVV10 left them after a search in PBEsol, and corrected for its size", "program": "VASP 6.6.1, with our DFT code for the band gap and the permittivities, and pydefect 0.10.1 for the correction", "known_error": "Only two deep acceptors' levels were checked, which were 0.06 and 0.13 eV deeper than measured; it binds localised holes less deeply than our study in r²SCAN, by up to 2 eV in the widest gaps."}, "notes": ["Charges from +3 to −1 were calculated, in a supercell of 50 atoms whose images lie 12.4 Å apart. There, at one mean-value k-point, away from Γ, VASP relaxed 21 defect structures with PBEsol, and then, with r²SCAN+rVV10, the best at each charge that the defect held. A relaxation stops, often at its first step in the second functional, once it is predicted to gain under 4 meV more in the first or 8 meV in the second, and that gain is counted. One that runs out of steps may have up to 50 meV left. The size correction (after Kumagai and Oba) uses a static permittivity of 6.9 to 8.9 by axis. Of three sites it is on the one that is lowest at a charge of −1, by 0.10 and 0.45 eV in PBEsol. Its other charges were started only there, and on another site its levels may differ.", "Only the nearest neighbours are listed, so longer bonds may be left out.", "The remaining notes are on the crystal's structure and ground state.", "Without spin–orbit coupling, the gap in r²SCAN+rVV10 of a halide of Tl or Pb is typically about 10% too narrow.", "With spin–orbit coupling a gap in r²SCAN+rVV10 is usually too narrow, so it needn't be nearer the real one than the gap without."], "caution": "Some of these results are doubtful; see the notes after them.", "structure": {"cell": {"a": 16.777, "b": 5.072, "c": 12.377, "beta": 119.38}, "sites": [["Rb", "2a", 0, 0, 0], ["Rb", "4i", 0.2038, 0, 0.7958], ["Tl", "4i", 0.4021, 0, 0.5961], ["I", "2c", 0, 0, 0.5], ["I", "4i", 0.1962, 0, 0.3111], ["I", "4i", 0.402, 0, 0.1075]], "relaxed_in": "r²SCAN+rVV10", "starting_structure": "a calculated one from the Alexandria database"}, "values": {"host_band_gap_eV": 3.81, "stable_charges": [1, 0, -1], "transition_levels": [{"charges": "+1/0", "above_valence_band_eV": 0.68, "below_conduction_band_eV": 3.13}, {"charges": "0/-1", "above_valence_band_eV": 1.21, "below_conduction_band_eV": 2.6}]}, "ground_state": {"method": "r²SCAN+rVV10", "program": "our DFT code", "energy_above_hull_meV_per_atom": 13, "magnetic_order": "none"}, "notes_on_the_results": {"notes": ["VASP then ran HSE06 on four of the defect's structures and on the perfect cell, with the atoms held. Those are the states that were stable in r²SCAN or might become so, and the hybrid hasn't tested any other charge. The valence-band top is the perfect cell's highest level, moved by r²SCAN's step from its k-point to the true top, and the gap of 3.8 eV is HSE06's by our DFT code. These values leave out spin–orbit coupling, which narrows the ground state's gap by 0.44 eV.", "As the Fermi level rises through the gap, the defect's charge goes from +1 to 0, then −1. (+1/0) lies 0.68 eV above the valence-band top and 3.13 eV below the conduction-band bottom. (0/−1) lies 1.21 eV above the valence-band top and 2.60 eV below the conduction-band bottom.", "Counting from the valence-band top, the study from r²SCAN+rVV10's energies, in the same gap, has (+1/0) unsettled at 0.26 eV; (0/−1) at 1.57 eV. That study's energy at a charge of 0 isn't plain r²SCAN's, whose self-interaction tends to spread a carrier. The trapped hole's energy is taken from its orbital, as calculated in the same structure without that carrier.", "At a charge of −1, it has 4 Tl at 3.24 Å and 2 Rb at 3.57 Å, where I had 4 Tl at 3.53 Å and 2 Rb at 3.58 Å. At a charge of 0, with one unpaired electron and 53% of the atoms' spin on one Te, it has 4 Tl at 3.13 to 3.44 Å and 2 Rb at 3.63 Å, where I had 4 Tl at 3.53 Å and 2 Rb at 3.58 Å. At a charge of +1, it has 4 Tl at 2.89 to 3.51 Å and 2 Rb at 3.66 Å, where I had 4 Tl at 3.53 Å and 2 Rb at 3.58 Å, and one I atom has moved 0.9 Å towards the defect's site.", "With self-interaction taken out, the study in r²SCAN traps a hole 1.57 eV from the valence-band top, at a charge of 0. Methods can differ by half an eV or more on such a carrier, even on one structure.", "At a charge of +3 at least one starting structure didn't settle, or rearranged the whole cell, and is left out.", "In r²SCAN another spin lay about as low at a charge of +1. The hybrid wasn't run with that spin, so such a charge may be more stable than it seems here.", "In the study in r²SCAN, the last hole at a charge of +1 is bound hardly more deeply, if at all, than one that traps itself in the perfect crystal, which gains 0.43 eV with its self-interaction avoided. So it may belong or pass to the host, and that charge may not be stable. In such a compound of Tl, HSE06's gap may be too wide as well as too narrow, and the levels' depths err with it."]}, "run_times": {"this_property": ["Our DFT code, r²SCAN single point, 2 runs (10 atoms): 10 s (20 k-points) and 22 s (108 k-points) on 4 vCPUs (Intel Xeon).", "Our DFT code, r²SCAN single point with band energies (10 atoms, 20 k-points, bands at 62 k-points): 12 s on 16 vCPUs (Intel Xeon).", "Our DFT code, r²SCAN single point with band energies, 2 runs (10 atoms): 16 s (54 k-points, bands at 4 k-points) and 44 s (20 k-points, bands at 44 k-points) on 4 vCPUs (Intel Xeon).", "Our DFT code, HSE06 single point with band energies (10 atoms, 16 k-points, bands at 4 k-points): 77 s on 16 vCPUs (AMD EPYC).", "Our DFT code, r²SCAN DFPT Γ-point phonons, permittivity and Born charges with their ground state (10 atoms, 20 k-points, further k-points of its own for the field's response): 71 s on 16 vCPUs (Intel Xeon).", "pydefect, finite-size charge corrections, 30 runs: 1 to 5 s each on 4 vCPUs, summing to 83 s.", "Its runs, timed or not, include those on the perfect crystal, and the semilocal search for the defect's structures."]}}